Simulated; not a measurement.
{"material": "amorphous Ti₀.₈B₀.₂O₁.₆₃N₀.₁₈ on monolayer WS₂", "family": "amorphous insulators on monolayer channels", "design": {"channel": "WS2", "host": "Ti", "guest": "B", "share": 0.2, "nitrogen": 0.1}, "what": "one periodic stack of amorphous Ti₀.₈B₀.₂O₁.₆₃N₀.₁₈ and monolayer WS₂, with two interfaces", "formula": "Ti36W12B9H8N9O76S24", "method": "A stack is periodic, with one perfect trigonal prismatic sheet of 12 formula units between the two faces of a film of the insulator. The film was melted and quenched alone by the learned potential PET-MAD, with every mass set to 25 u, and four hydrogens on each face, which extra anions balance (two H₂O in an oxide). Restraints kept it within 21 Å, the anions apart, and each hydrogen on an anion near its face. That potential, with D3's dispersion, laid the sheet on the film and set the stack's height. Then r²SCAN+rVV10 relaxed its atoms for up to about eight steps at Γ, and r²SCAN at one other k-point lined up the sheet and the film's middle by the potentials at their atoms. The insulator's edges are medians over 6 cells of the glass alone, which PET-MAD quenched and r²SCAN relaxed. They are from PBE0 with 1/ε∞ of exact exchange, in one snapshot of PET-MAD's zero-point and 300 K vibrations. The sheet is cut from the 2H crystal, as r²SCAN+rVV10 relaxes that. Its edges are the free sheet's in HSE06, each moved as spin–orbit coupling moves r²SCAN's. The code is our DFT code, but for the crystal, the spin–orbit shifts and the glass's ε∞, which are VASP's.", "check_against_measurements": {"summary": "This method failed its check, against 20 barriers for holes by photoemission on MoS₂ and WS₂ of one or more layers. A change of insulator was 1.31 eV off (root mean square), where 0.5 was allowed and predicting no change gives 1.28. The values were 1.0 eV off, and the worst, one each of TiO₂ and ZnO, 2.5 eV. Three changes of channel on silica were 0.95 eV off, against 0.57. Six conduction edges by internal photoemission were from 0.4 eV too low to 1.4 eV too high. These figures are from before hydrogen was tethered to the anions in the melt. The channel's gap, which the barrier for electrons subtracts, is unchecked, as are the density, the permittivity and the bonds.", "properties": {}}, "caveats": ["The barriers rest on the dipoles of the film's faces, which the potential and the assumed amount of hydrogen set, and the standard errors leave that out. The potential feels no long-range field, and nothing keeps a film unpolarised. So a stack's barriers are for the film's middle, between faces whose own can differ by 2 eV. An insulator that is grown on a sheet may meet it quite differently, and its screening of the sheet's gap isn't included.", "A stack has a gap if r²SCAN gives it over 0.3 eV at its one k-point. The others are averaged in, and the mean is unsound if they are the majority.", "By our own rule, a cell is partly crystallised if its cations' strongest Bragg peak is over half a perfect crystal's. Glassy ones have 0.15 to 0.4 of it, and some lie between.", "The hybrid's gaps of these glasses can miss those of real films by about 2 eV either way. Silica's is 9.9 eV against a measured 8.9 (Afanas'ev and Stesmans, 2000).", "The quick quench leaves defects in some films, such as molecules of water, or silicon with under four anions."], "this_stack": {"electron_barrier_ev": 0.005, "hole_barrier_ev": 2.128, "r2scan_gap_at_one_k_point_ev": 1.544}, "mean_of_all_stacks": {"electron_barrier_ev": 0.033, "hole_barrier_ev": 2.101, "percent_with_a_gap": 100.0}, "partly_crystallised": false, "strongest_bragg_peak_of_the_cations": 0.183, "closest_pair_across_without_hydrogen": {"atoms": "S–O", "angstrom": 2.94}, "hydrogens_on_no_anion": 0, "oxygens_with_two_or_more_hydrogens": 1, "quench_ps": 14.4, "structure_from_learned_potential": {"lattice_angstrom": [[10.97, 0.0, 0.0], [-5.485, 9.5, 0.0], [0.0, 0.0, 23.632]], "sites_fractional": [["W", 0.1773, 0.6622, 0.0698], ["S", 0.8433, 0.3289, 0.0039], ["S", 0.8446, 0.3291, 0.1364], ["W", 0.3445, 0.9957, 0.0708], ["S", 0.0097, 0.6624, 0.004], ["S", 0.0111, 0.6629, 0.1359], ["W", 0.1775, 0.162, 0.0696], ["S", 0.8424, 0.8271, 0.005], ["S", 0.8447, 0.8299, 0.1363], ["W", 0.3442, 0.4964, 0.0694], ["S", 0.0105, 0.1612, 0.0036], ["S", 0.0105, 0.1621, 0.1356], ["W", 0.5103, 0.8289, 0.0705], ["S", 0.1769, 0.4955, 0.0035], ["S", 0.177, 0.4953, 0.1357], ["W", 0.5117, 0.3285, 0.0698], ["S", 0.1789, 0.9955, 0.0047], ["S", 0.1771, 0.9967, 0.1366], ["W", 0.6765, 0.6615, 0.071], ["S", 0.3445, 0.3289, 0.0033], ["S", 0.3461, 0.3302, 0.1342], ["W", 0.8438, 0.9956, 0.0699], ["S", 0.5121, 0.6633, 0.0042], ["S", 0.5096, 0.6618, 0.1367], ["W", 0.6769, 0.1623, 0.0704], ["S", 0.3442, 0.8294, 0.004], ["S", 0.343, 0.8278, 0.1364], ["W", 0.8439, 0.4951, 0.0704], ["S", 0.5103, 0.1613, 0.004], ["S", 0.5109, 0.1629, 0.1369], ["W", 0.0114, 0.8294, 0.0703], ["S", 0.6777, 0.4962, 0.0046], ["S", 0.6775, 0.495, 0.1368], ["W", 0.0104, 0.3285, 0.0698], ["S", 0.6771, 0.9955, 0.0041], ["S", 0.6782, 0.9961, 0.1365], ["Ti", 0.2791, 0.7297, 0.7155], ["O", 0.2696, 0.3744, 0.525], ["O", 0.3439, 0.8715, 0.2699], ["Ti", 0.1798, 0.4268, 0.6676], ["O", 0.1785, 0.444, 0.3291], ["O", 0.3267, 0.689, 0.3803], ["O", 0.3418, 0.5217, 0.607], ["O", 0.1661, 0.5907, 0.6461], ["B", 0.7257, 0.1945, 0.6555], ["B", 0.3175, 0.1823, 0.5861], ["O", 0.5177, 0.9124, 0.4384], ["O", 0.3046, 0.1667, 0.527], ["Ti", 0.8721, 0.8511, 0.4437], ["Ti", 0.3224, 0.8235, 0.418], ["N", 0.9737, 0.5287, 0.5594], ["O", 0.5861, 0.6026, 0.7948], ["O", 0.6977, 0.6475, 0.2661], ["Ti", 0.3418, 0.6973, 0.5845], ["Ti", 0.763, 0.1707, 0.3204], ["O", 0.1108, 0.6193, 0.7691], ["Ti", 0.0323, 0.6556, 0.6227], ["Ti", 0.4435, 0.1644, 0.4796], ["Ti", 0.7222, 0.4928, 0.2963], ["O", 0.3243, 0.34, 0.348], ["O", 0.5457, 0.5246, 0.5047], ["N", 0.9446, 0.2521, 0.2965], ["O", 0.8067, 0.0134, 0.6101], ["O", 0.0057, 0.1356, 0.5171], ["O", 0.7227, 0.5121, 0.5851], ["N", 0.6005, 0.0585, 0.6556], ["O", 0.5424, 0.3702, 0.2945], ["O", 0.9959, 0.9913, 0.6887], ["Ti", 0.6485, 0.931, 0.4881], ["O", 0.0082, 0.3557, 0.4805], ["Ti", 0.5616, 0.0566, 0.7402], ["N", 0.5371, 0.4664, 0.6917], ["O", 0.7955, 0.5042, 0.7836], ["N", 0.1883, 0.2739, 0.2411], ["O", 0.0159, 0.9471, 0.9023], ["O", 0.0625, 0.344, 0.7324], ["N", 0.3741, 0.3216, 0.6075], ["N", 0.2813, 0.3314, 0.7036], ["Ti", 0.6531, 0.4941, 0.8267], ["Ti", 0.9159, 0.1771, 0.4492], ["O", 0.2827, 0.4678, 0.8258], ["N", 0.5932, 0.0239, 0.2841], ["O", 0.0068, 0.8047, 0.6083], ["Ti", 0.7848, 0.3803, 0.3997], ["O", 0.1587, 0.6328, 0.2726], ["O", 0.7592, 0.6222, 0.8804], ["Ti", 0.1172, 0.1595, 0.7374], ["Ti", 0.0324, 0.5308, 0.4893], ["O", 0.238, 0.7936, 0.5696], ["B", 0.2436, 0.8364, 0.515], ["O", 0.9788, 0.493, 0.3813], ["O", 0.7629, 0.1138, 0.5107], ["Ti", 0.9503, 0.6458, 0.7501], ["N", 0.5614, 0.3125, 0.4177], ["O", 0.9645, 0.354, 0.8276], ["B", 0.4046, 0.369, 0.6682], ["O", 0.688, 0.1031, 0.8002], ["O", 0.3079, 0.5769, 0.732], ["O", 0.2263, 0.0629, 0.7292], ["Ti", 0.0918, 0.9034, 0.3381], ["O", 0.5194, 0.8299, 0.5563], ["O", 0.2859, 0.4682, 0.4368], ["O", 0.8024, 0.8628, 0.8141], ["O", 0.3565, 0.0692, 0.8574], ["O", 0.4927, 0.1666, 0.7511], ["O", 0.1622, 0.737, 0.4735], ["O", 0.7939, 0.2654, 0.6058], ["O", 0.778, 0.2494, 0.7077], ["O", 0.1755, 0.1722, 0.8079], ["Ti", 0.8621, 0.2211, 0.7733], ["O", 0.7368, 0.8274, 0.5108], ["O", 0.7962, 0.6619, 0.4699], ["O", 0.8922, 0.5206, 0.2586], ["O", 0.8872, 0.5592, 0.6736], ["O", 0.0999, 0.8127, 0.2742], ["O", 0.2269, 0.8835, 0.3767], ["O", 0.129, 0.0755, 0.3183], ["Ti", 0.1571, 0.1394, 0.4692], ["O", 0.7852, 0.2041, 0.4011], ["Ti", 0.4246, 0.2457, 0.354], ["O", 0.0687, 0.1881, 0.4116], ["O", 0.3449, 0.9602, 0.4914], ["Ti", 0.4127, 0.4827, 0.7688], ["Ti", 0.0246, 0.4636, 0.3088], ["Ti", 0.6932, 0.6542, 0.542], ["O", 0.8176, 0.4311, 0.4757], ["Ti", 0.6164, 0.9042, 0.6366], ["B", 0.5777, 0.634, 0.2777], ["Ti", 0.9091, 0.1699, 0.5739], ["O", 0.0502, 0.95, 0.4699], ["O", 0.5466, 0.5905, 0.3913], ["Ti", 0.8954, 0.8033, 0.8568], ["O", 0.0603, 0.2908, 0.6201], ["B", 0.4504, 0.9984, 0.2907], ["O", 0.7602, 0.536, 0.3707], ["Ti", 0.7099, 0.5894, 0.6621], ["O", 0.4515, 0.3487, 0.8099], ["O", 0.9191, 0.8271, 0.3721], ["O", 0.2656, 0.0635, 0.6166], ["Ti", 0.124, 0.9411, 0.6623], ["O", 0.6681, 0.7009, 0.6156], ["Ti", 0.8217, 0.8917, 0.7381], ["Ti", 0.3562, 0.5349, 0.3667], ["O", 0.1393, 0.7889, 0.6923], ["B", 0.2649, 0.4761, 0.4919], ["Ti", 0.6243, 0.5173, 0.4331], ["B", 0.2026, 0.7725, 0.273], ["Ti", 0.1238, 0.2446, 0.3155], ["O", 0.4016, 0.8808, 0.7543], ["B", 0.3327, 0.4082, 0.5774], ["O", 0.7979, 0.9741, 0.4287], ["O", 0.2993, 0.1488, 0.4229], ["Ti", 0.7665, 0.3871, 0.5545], ["O", 0.743, 0.3245, 0.319], ["O", 0.9189, 0.0931, 0.7598], ["O", 0.6642, 0.8738, 0.7093], ["O", 0.0039, 0.7835, 0.8039], ["O", 0.4614, 0.6233, 0.2893], ["Ti", 0.3408, 0.1547, 0.7936], ["Ti", 0.1359, 0.47, 0.7939], ["O", 0.6382, 0.317, 0.8735], ["O", 0.425, 0.0939, 0.3185], ["O", 0.4162, 0.7788, 0.654], ["O", 0.2456, 0.58, 0.5155], ["O", 0.5842, 0.2451, 0.5291], ["O", 0.8254, 0.7251, 0.718], ["H", 0.5942, 0.9467, 0.2606], ["H", 0.2194, 0.3667, 0.2213], ["H", 0.956, 0.6145, 0.2443], ["H", 0.2402, 0.2264, 0.2258], ["H", 0.7138, 0.2975, 0.8667], ["H", 0.5513, 0.2259, 0.8732], ["H", 0.0835, 0.0343, 0.8841], ["H", 0.3264, 0.9705, 0.8592]]}, "structure_after_r2scan": {"lattice_angstrom": [[10.97, 0.0, 0.0], [-5.485, 9.5, 0.0], [0.0, 0.0, 23.632]], "sites_fractional": [["W", 0.1949, 0.6436, 0.067], ["S", 0.8608, 0.31, 0.001], ["S", 0.8618, 0.3096, 0.1341], ["W", 0.3616, 0.9765, 0.0679], ["S", 0.0274, 0.6434, 0.0009], ["S", 0.029, 0.6441, 0.1337], ["W", 0.1944, 0.1429, 0.067], ["S", 0.8593, 0.8076, 0.0018], ["S", 0.8615, 0.8102, 0.1342], ["W", 0.3613, 0.4766, 0.067], ["S", 0.0277, 0.1431, 0.0006], ["S", 0.0271, 0.1424, 0.1334], ["W", 0.5279, 0.8096, 0.0673], ["S", 0.1945, 0.4765, 0.0006], ["S", 0.1944, 0.4772, 0.1332], ["W", 0.5285, 0.3093, 0.0675], ["S", 0.1959, 0.9763, 0.0014], ["S", 0.1948, 0.9773, 0.1341], ["W", 0.694, 0.6423, 0.0682], ["S", 0.362, 0.3097, 0.0006], ["S", 0.3622, 0.3099, 0.133], ["W", 0.8612, 0.9762, 0.0671], ["S", 0.5287, 0.6431, 0.001], ["S", 0.5268, 0.6428, 0.134], ["W", 0.6947, 0.143, 0.0677], ["S", 0.3617, 0.8105, 0.0008], ["S", 0.3613, 0.8092, 0.1339], ["W", 0.8614, 0.4765, 0.0678], ["S", 0.528, 0.1425, 0.0012], ["S", 0.5283, 0.143, 0.1344], ["W", 0.0282, 0.8104, 0.0676], ["S", 0.6948, 0.4765, 0.0017], ["S", 0.6944, 0.4754, 0.1346], ["W", 0.0278, 0.3095, 0.0672], ["S", 0.6945, 0.9766, 0.0009], ["S", 0.6948, 0.9761, 0.1338], ["Ti", 0.2743, 0.7362, 0.7159], ["O", 0.2688, 0.3852, 0.5267], ["O", 0.3377, 0.8727, 0.2725], ["Ti", 0.18, 0.4339, 0.6693], ["O", 0.1731, 0.4516, 0.3328], ["O", 0.3267, 0.7045, 0.3797], ["O", 0.3415, 0.5281, 0.6107], ["O", 0.1659, 0.5972, 0.6447], ["B", 0.7333, 0.2115, 0.6605], ["B", 0.3115, 0.1868, 0.5884], ["O", 0.5127, 0.9251, 0.4426], ["O", 0.2915, 0.1661, 0.5297], ["Ti", 0.8565, 0.8558, 0.4385], ["Ti", 0.319, 0.8354, 0.4171], ["N", 0.9659, 0.5358, 0.5534], ["O", 0.5884, 0.6108, 0.7944], ["O", 0.6733, 0.623, 0.2612], ["Ti", 0.3399, 0.7037, 0.5865], ["Ti", 0.7554, 0.1625, 0.3257], ["O", 0.1049, 0.6205, 0.7674], ["Ti", 0.0299, 0.6607, 0.6179], ["Ti", 0.4317, 0.1651, 0.4823], ["Ti", 0.6968, 0.4692, 0.2923], ["O", 0.3357, 0.3617, 0.3525], ["O", 0.5373, 0.5262, 0.5027], ["N", 0.941, 0.2478, 0.3087], ["O", 0.8021, 0.0179, 0.6097], ["O", 0.0039, 0.1521, 0.5175], ["O", 0.7169, 0.5178, 0.5828], ["N", 0.6104, 0.0738, 0.6645], ["O", 0.5181, 0.3383, 0.2924], ["O", 0.9932, 0.9985, 0.6891], ["Ti", 0.6431, 0.9446, 0.4922], ["O", 0.0142, 0.3761, 0.4734], ["Ti", 0.5472, 0.0594, 0.7443], ["N", 0.5381, 0.4724, 0.6909], ["O", 0.7903, 0.5063, 0.7816], ["N", 0.188, 0.2861, 0.2462], ["O", 0.0243, 0.9527, 0.9007], ["O", 0.0672, 0.3467, 0.7351], ["N", 0.3699, 0.3268, 0.6088], ["N", 0.2836, 0.3379, 0.7059], ["Ti", 0.6522, 0.5003, 0.8268], ["Ti", 0.9132, 0.1899, 0.4491], ["O", 0.2862, 0.4808, 0.8269], ["N", 0.5906, 0.0108, 0.2883], ["O", 0.0035, 0.8114, 0.6077], ["Ti", 0.7375, 0.3606, 0.3997], ["O", 0.1447, 0.6385, 0.2816], ["O", 0.7605, 0.6273, 0.8801], ["Ti", 0.1138, 0.1669, 0.7396], ["Ti", 0.0007, 0.5315, 0.4773], ["O", 0.2289, 0.7929, 0.5695], ["B", 0.2341, 0.832, 0.5144], ["O", 0.961, 0.4989, 0.384], ["O", 0.7666, 0.1326, 0.5119], ["Ti", 0.9443, 0.6469, 0.7477], ["N", 0.5455, 0.3098, 0.419], ["O", 0.9634, 0.3595, 0.8285], ["B", 0.4037, 0.3735, 0.6692], ["O", 0.6825, 0.1123, 0.7997], ["O", 0.3048, 0.5828, 0.732], ["O", 0.2187, 0.0659, 0.732], ["Ti", 0.089, 0.9152, 0.3358], ["O", 0.5232, 0.8529, 0.5612], ["O", 0.294, 0.4827, 0.4375], ["O", 0.8042, 0.8677, 0.8155], ["O", 0.373, 0.083, 0.855], ["O", 0.4887, 0.1806, 0.7479], ["O", 0.1605, 0.7311, 0.4725], ["O", 0.7898, 0.2725, 0.6073], ["O", 0.8005, 0.2803, 0.7085], ["O", 0.1723, 0.1794, 0.8101], ["Ti", 0.8598, 0.2285, 0.774], ["O", 0.7185, 0.8254, 0.5062], ["O", 0.7853, 0.664, 0.4642], ["O", 0.8805, 0.5099, 0.2602], ["O", 0.8861, 0.566, 0.6703], ["O", 0.0981, 0.8264, 0.272], ["O", 0.1954, 0.873, 0.3792], ["O", 0.1821, 0.1073, 0.3237], ["Ti", 0.1433, 0.1369, 0.4718], ["O", 0.7655, 0.2031, 0.4054], ["Ti", 0.3897, 0.2238, 0.352], ["O", 0.0676, 0.1922, 0.4122], ["O", 0.3298, 0.9591, 0.4915], ["Ti", 0.4126, 0.4915, 0.7696], ["Ti", 0.0092, 0.468, 0.3152], ["Ti", 0.6858, 0.658, 0.5394], ["O", 0.7969, 0.4271, 0.4743], ["Ti", 0.6145, 0.9146, 0.6399], ["B", 0.5607, 0.624, 0.2739], ["Ti", 0.9037, 0.1785, 0.5763], ["O", 0.0286, 0.9471, 0.4706], ["O", 0.5524, 0.6228, 0.3912], ["Ti", 0.8986, 0.8071, 0.8566], ["O", 0.0559, 0.2979, 0.6224], ["B", 0.4502, 0.9882, 0.2976], ["O", 0.7331, 0.5251, 0.3653], ["Ti", 0.7079, 0.5962, 0.6601], ["O", 0.449, 0.3581, 0.8103], ["O", 0.9123, 0.8518, 0.3657], ["O", 0.2658, 0.0699, 0.6201], ["Ti", 0.1193, 0.9449, 0.6631], ["O", 0.6638, 0.7049, 0.6126], ["Ti", 0.822, 0.8956, 0.7392], ["Ti", 0.3563, 0.548, 0.3668], ["O", 0.1381, 0.7941, 0.6906], ["B", 0.2832, 0.4955, 0.4932], ["Ti", 0.6093, 0.5253, 0.4299], ["B", 0.1951, 0.7788, 0.2761], ["Ti", 0.1299, 0.2627, 0.3219], ["O", 0.3893, 0.8849, 0.7582], ["B", 0.3304, 0.4153, 0.5793], ["O", 0.7943, 0.9894, 0.4301], ["O", 0.2887, 0.1491, 0.4265], ["Ti", 0.7597, 0.3907, 0.5546], ["O", 0.7334, 0.3156, 0.3193], ["O", 0.9134, 0.0977, 0.7604], ["O", 0.6629, 0.8699, 0.7095], ["O", 0.0015, 0.7876, 0.8015], ["O", 0.4504, 0.6241, 0.2873], ["Ti", 0.3396, 0.1643, 0.7933], ["Ti", 0.1355, 0.4764, 0.7953], ["O", 0.6326, 0.3235, 0.8736], ["O", 0.4303, 0.0766, 0.3337], ["O", 0.4168, 0.7922, 0.6573], ["O", 0.2903, 0.6116, 0.5168], ["O", 0.5731, 0.2464, 0.5311], ["O", 0.825, 0.7301, 0.7165], ["H", 0.5903, 0.939, 0.2612], ["H", 0.2106, 0.3751, 0.2247], ["H", 0.9395, 0.5986, 0.241], ["H", 0.2375, 0.2387, 0.2286], ["H", 0.7108, 0.3061, 0.873], ["H", 0.5466, 0.2309, 0.8727], ["H", 0.0845, 0.0424, 0.8824], ["H", 0.3298, 0.9841, 0.8617]]}, "definitions": "The barrier for holes is the channel's valence edge less the insulator's, and that for electrons is the insulator's conduction edge less the channel's. By our own rule, the glass's valence edge passes over one filled level for every 20 anions, which in oxides usually puts it 0.2 to 0.7 eV under the highest, and with nitrogen can put it further. Its conduction edge passes over up to as many empty levels that are spread over fewer than ten atoms.", "run_times": ["r²SCAN and HSE06 on the channel in our DFT code, 2 runs (3 to 12 atoms): 22 to 28 s each on 16 vCPUs (AMD EPYC, Intel Xeon).", "melt, quench and vibrations of the glass with PET-MAD, 6 runs (112 atoms): 1,031 to 2,638 s each on 4 vCPUs (AMD EPYC, Intel Xeon).", "r²SCAN relaxation of the glass in our DFT code, 6 runs (112 atoms): 287 to 1,018 s each on 16 vCPUs (AMD EPYC, Intel Xeon).", "levels of the glass in our DFT code, once with HSE06 and twice with dielectric-dependent PBE0, 6 runs (112 atoms): 287 to 1,979 s each on 16 vCPUs (AMD EPYC, Intel Xeon).", "melt and quench of the film with PET-MAD, 16 runs (138 atoms): 1,077 to 2,976 s each on 4 vCPUs (AMD EPYC, Intel Xeon).", "relaxation of the sheet on the film with PET-MAD and D3, 16 runs (174 atoms): 330 to 951 s each on 4 vCPUs (AMD EPYC, Intel Xeon).", "r²SCAN+rVV10 relaxation of the stack in our DFT code, 16 runs (174 atoms): 72 to 234 s each on 16 vCPUs (AMD EPYC, Intel Xeon)."]}